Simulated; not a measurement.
{"formula": "FeCr2S4", "space_group": "Fd-3m", "property": "sound speeds, the Debye temperature, and rough estimates of the thermal conductivity", "method": {"name": "Christoffel's equation for sound, starting from the crystal as relaxed in RPBE", "program": "dft", "run_in": "RPBE", "by_quantity": ["Debye temperature, longitudinal speed of sound, transverse speed of sound: RPBE, from the elastic constants"], "in_general": "The elastic constants, from strained cells in the ground state's own method, give the speeds and the Debye temperature. Cahill's model gives the conductivity of a glass, and Slack's formula a rough one for the crystal, with no scattering calculated and the anharmonicity guessed from Poisson's ratio. In our test on 51 measured crystals, with r²SCAN's elastic constants, Slack's was typically off by a factor of 2.6, either way. The ground state's own program gives the stresses. Our own scripts fit the elastic constants to them, and apply the published formulas.", "caveats": ["The ground state's runs didn't search the filling of the open d or f shell, so a state of lower energy, perhaps with a gap, may have been missed."]}, "structure": {"origin_choice": 2, "cell": {"a": 10.035}, "sites": [["Fe", "8a", 0.125, 0.125, 0.125], ["Cr", "16d", 0.5, 0.5, 0.5], ["S", "32e", 0.2585, 0.2585, 0.2585]], "relaxed_in": "RPBE", "starting_structure": "a measured one from the Crystallography Open Database"}, "values": {"longitudinal_sound_speed_of_a_polycrystal_in_km/s": 5.81, "shear_sound_speed_of_a_polycrystal_in_km/s": 3.21, "Debye_mean_of_the_sound_speeds_in_km/s": 3.57, "highest_sound_speed_in_any_direction_in_km/s": 5.88, "lowest_sound_speed_in_any_direction_in_km/s": 3.06, "acoustic_impedance_of_a_polycrystal_in_MRayl": 22.0, "Debye_temperature_from_the_elastic_constants_in_K": 406, "least_lattice_thermal_conductivity_at_300_K_by_Cahill's_model_in_W/(m_K)": 0.88, "lattice_thermal_conductivity_at_300_K_by_Slack's_formula_in_W/(m_K)": null}, "notes_on_the_results": {"notes": ["Sound, from the elastic constants by the DFT code's RPBE: in a polycrystal 5.81 km/s lengthwise and 3.21 in shear, from a bulk modulus of 75.8 GPa, a shear modulus of 39.0 GPa and a density of 3.79 g/cm³. Its acoustic impedance is 22.0 MRayl.", "The three waves' speeds in km/s are 5.70, 3.31 and 3.31 along a. Over all directions they range from 3.06 to 5.88.", "Debye temperature: 406 K, from a mean speed of 3.57 km/s, which is over the single crystal's directions and weights the slowest waves most.", "Cahill's model gives 0.88 W/(m K) at 300 K for the conductivity that its lattice would have as a glass, which is roughly the least that it could have.", "In RPBE it is a metal, whose electrons carry and scatter heat, so Slack's estimate is left out."]}, "run_times": {"this_calculation": ["RPBE relaxation in a fixed cell for the elastic constants, 3 runs (14 atoms, 10×10×10 k-mesh, spin-polarised): from 15 s (2 steps) to 2.5 min (5 steps) on 16 vCPUs (AMD EPYC), summing to 4.4 min."]}}